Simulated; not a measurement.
{"formula": "ZrMoSi", "space_group": "Pnma", "property": "phonon-limited electrical resistivity", "method": {"name": "Harmonic phonons and their coupling to the electrons by linear response in r²SCAN, without spin–orbit coupling, and then the Boltzmann equation, whose result our own script scales to the converged plasma energy", "program": "dft", "known_error": "In our tests it gave 0.35 to 1.6 times the measured resistivities of 37 compounds, and typically 0.85 times."}, "notes": ["The mesh of phonons stands for a supercell 13 Å wide. The electrons' smearing of 0.4 eV, with which the phonons were calculated, can hide a weak charge-density wave. For the sums over the Fermi surface, the phonons and their coupling were interpolated onto a much denser mesh.", "The resistivity that is given without an axis is the inverse of the conductivity's mean over directions, the mean free path is a mean too, and the plasma energy a root mean square.", "In our tests on 20 superconductors, λ in r²SCAN was typically 1.5 times the value inferred from experiment."], "caution": "Some of these results are doubtful; see the notes after them.", "structure": {"cell": {"a": 6.979, "b": 3.527, "c": 8.219}, "sites": [["Zr", "4c", 0.0432, 0.25, 0.1679], ["Mo", "4c", 0.131, 0.25, 0.561], ["Si", "4c", 0.257, 0.25, 0.8631]], "relaxed_in": "r²SCAN", "starting_structure": "a calculated one from the Materials Project"}, "values": {"resistivity_300K_microohm_cm": 40, "resistivity_by_axis_300K_microohm_cm": {"a": 33, "b": 53, "c": 40}, "resistivity_rise_300K_percent_per_K": 0.39, "resistivity_77K_microohm_cm": 4.5, "resistivity_of_8nm_wire_along_best_of_three_axes_300K_microohm_cm": 54, "current_weighted_mean_free_path_300K_nm": 5.9, "drude_lifetime_300K_fs": 14, "electronic_thermal_conductivity_by_wiedemann_franz_300K_W_per_m_K": 18, "plasma_energy_eV": 3.0, "plasma_energy_by_axis_eV": {"a": 3.3, "b": 2.6, "c": 3.0}, "root_mean_square_fermi_speed_1e6_m_per_s": 0.36, "states_of_both_spins_at_fermi_level_per_eV_per_atom": 0.44, "electron_phonon_coupling_lambda": 0.36, "transport_electron_phonon_coupling": 0.35, "phonon_energy_below_which_half_of_the_transport_coupling_lies_meV": 23, "phonon_energy_below_which_half_of_the_resistivity_at_77K_lies_meV": 21}, "ground_state": {"method": "r²SCAN", "program": "dft", "energy_above_hull_meV_per_atom": 0, "magnetic_order": "none"}, "notes_on_the_results": {"notes": ["The density of states is averaged over much less than 0.1 eV, and a mean over that range differs from it.", "In μΩ cm, the resistivity is 1207 times the transport coupling, λ_tr, over the square of the plasma energy in eV, times 0.92 for how fully 300 K excites the phonons, and times 0.91 for the rest: the current favours the states that scatter least, and the bands change within kT of the Fermi level. The rise with temperature and the value at 77 K are by Ziman's formula, which at 77 K lay 10 to 80% above the full Boltzmann equation in our tests.", "The wire is a square one along a, the best of three directions at right angles, whose walls scatter every electron diffusely. Wires in other directions may differ: in our two tests on cubic metals, they gave up to 7% more in NiAl, and about twice as much in ReO₃.", "The mean free path isn't scaled to the converged plasma energy, and its convergence with the mesh for the Fermi surface wasn't checked. With an eighth of the points on the mesh for the Fermi surface, the resistivity comes out within 1%, and the wire's differs by under 1%. The density of states on the mesh for the Fermi surface is 4% above the converged one, so λ is probably about as much too high. The figure that is given for the states at the Fermi level is the converged one, and not the mesh's. The phonons' own mesh wasn't refined. At q = (0, 0, 0.5), q = (0, 0.5, 0.5), q = (0.5, 0, 0) and q = (0.5, 0.5, 0) in the reciprocal axes of the cell that is given, where a distortion would double the primitive cell, the phonons are merely interpolated, so an instability there could be missed."]}, "run_times": {"this_property": ["r²SCAN single point, 2 runs (12 atoms): 12 s (60 k-points) and 49 s (432 k-points) on 4 vCPUs (Intel Xeon).", "r²SCAN relaxation (12 atoms, 192 k-points, 3 steps): 16 s on 4 vCPUs (AMD EPYC 9R45).", "r²SCAN DFPT electron–phonon coupling with its ground state, Boltzmann resistivity and Eliashberg equations (12 atoms, 216 k-points, 8-point q-mesh, 4,096-point fine k- and q-mesh): 51 min on 60 vCPUs (Intel Xeon).", "Together these used 51 vCPU-hours."]}}